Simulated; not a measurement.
{"formula": "Sr2RuIrO6", "space_group": "R-3", "property": "surface energy and work function", "of": {"face": "(0 0 0 1)", "termination": "half a plane of Ir, with SrO3 at 1.11 Å beneath it as cut"}, "method": {"name": "r²SCAN on a slab", "program": "dft"}, "notes": ["The cut leaves half of one plane on each side, and a face that ends in a whole plane can have very different values.", "The cut breaks 21.8 Sr–O (2.77 Å) and 10.9 Ir–O (2.03 Å) bonds per nm², for the two new faces together.", "The slab is bare and stoichiometric. A learned potential (PET-OMat) chose its cut and starting positions, from which r²SCAN relaxed it.", "The values leave out spin–orbit coupling.", "The remaining notes are on the crystal's structure and ground state.", "The magnetic orders were compared without spin–orbit coupling, which is strong on Ru and Ir, and can change which is lowest.", "r²SCAN can choose the wrong magnetic order, or give one to a crystal that really has none."], "caution": "Some of these results are doubtful; see the notes after them.", "structure": {"cell": {"a": 5.638, "c": 13.304}, "sites": [["Sr", "6c", 0, 0, 0.2506], ["Ru", "3a", 0, 0, 0], ["Ir", "3b", 0, 0, 0.5], ["O", "18f", 0.0054, 0.4385, 0.7496]], "relaxed_in": "r²SCAN", "starting_structure": "a calculated one from the Alexandria database", "slab": {"atoms": 60, "thickness_A": 13.3, "surface_cell": {"a": 5.64, "b": 9.77, "gamma": 90.0}}}, "values": {"surface_energy_J_per_m2": null, "work_function_eV": null}, "ground_state": {"method": "r²SCAN", "program": "dft", "energy_above_hull_meV_per_atom": 26, "magnetic_order": "ferromagnetic"}, "notes_on_the_results": {"notes": ["More than 3.5 Å below the face, neighbouring atoms move 0.5 Å against each other as the slab relaxes, so it may no longer be a piece of this crystal. So its figures are unreliable, and none is given as a value.", "The remaining notes are on the crystal's structure and ground state.", "Without a U, the gap in r²SCAN of a compound with moments on an open d shell can be several times too narrow."], "on_the_method": {"known_error": "None applies, since it gives no value."}}, "run_times": {"this_property": ["The learned potential PET-OMat, first guess at the structure, which DFT may not use (10 atoms): 9 s on 4 vCPUs (AMD EPYC).", "The learned potential PET-OMat, screening and relaxations of candidate slabs, 3 runs (at most 96 atoms): from 1.7 min (1 face) to 4.9 min (13 faces) on 16 vCPUs, summing to 8.3 min.", "r²SCAN relaxation in a fixed cell, 5 runs (spin-polarised, cell with vacuum): from 79 s (30 atoms, 49 k-points, 7 steps) to 20 min (60 atoms, 28 k-points, 17 steps) on 16 vCPUs, summing to 28 min.", "r²SCAN single point, 10 runs (spin-polarised): from 35 s (10 atoms, 1,610 k-points) to 3.9 min (60 atoms, 60 k-points, cell with vacuum) on 16 vCPUs, summing to 17 min.", "r²SCAN single point with band energies, 2 runs (spin-polarised, cell with vacuum): 3.4 min (60 atoms, 60 k-points, bands at 22 k-points) and 3.8 min (40 atoms, 70 k-points, bands at 29 k-points) on 16 vCPUs.", "Together these used 16 vCPU-hours.", "These runs were for 5 cuts of its faces together."]}}